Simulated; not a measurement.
{"formula": "SnNb4Se8", "space_group": "C2/m", "property": "orbital make-up of the electronic states", "method": {"name": "r²SCAN+rVV10, with Löwdin's projections of the states", "program": "our DFT code", "known_error": "In our tests on 61 crystals, our DFT code and VASP agreed within 0.05 eV on a centre and 1 point on a share nine times in ten, but another choice of orbitals often changes a share by 10 to 60% of itself, and typically moves a centre by 0.1 eV, or by 0.3 for an early metal's d and 0.7 for a metal's p."}, "notes": ["Our DFT code projects the states on free atoms' orbitals, made orthogonal by Löwdin's method, and our own script averages over energy, so counts and shares are approximate.", "A shell's centre is the mean energy of the middle 80% of its filled states, over all its element's atoms, and its marks are the means around their 10% and 90% points. Its count includes its share of the bonds, so a formally empty shell has one too.", "Energies are from the Fermi level, and states are counted down to −17 eV. A shell may have gaps between its marks, so its centre is a mean and needn't be a level. Weight in a distant band can pull a mark far out, and the centre too.", "Densities of states are of both spins, and are converged to about 5%, except beside narrow peaks and in dips. Those at the Fermi level are averaged over about 0.1 eV, so beside a steep edge they take in its tail.", "The rest of the states lies in shells that aren't named, such as most elements' outer s, or in no orbital, as between the atoms. Most metals' empty p shells aren't projected on, so their neighbours' counts and shares take in part of that weight.", "These states are calculated without spin–orbit coupling, which would split Se 4p and Sn 5p."], "structure": {"cell": {"a": 28.335, "b": 3.503, "c": 6.035, "beta": 102.27}, "sites": [["Sn", "2a", 0, 0, 0], ["Nb", "4i", 0.137, 0, 0.1265], ["Nb", "4i", 0.3631, 0, 0.3518], ["Se", "4i", 0.0752, 0, 0.7363], ["Se", "4i", 0.1969, 0, 0.8632], ["Se", "4i", 0.3053, 0, 0.6369], ["Se", "4i", 0.4221, 0, 0.7505]], "relaxed_in": "r²SCAN+rVV10", "starting_structure": "a calculated one, made by putting other elements into a structure from the Materials Project or the Crystallography Open Database and relaxing it with the learned potential PET-OMat"}, "values": {"filled_shells": {"Sn 5s": {"electrons_per_atom": 1.9, "centre_eV": -6.36, "lower_mark_eV": -9.7, "upper_mark_eV": -1.6}, "Sn 5p": {"electrons_per_atom": 1.7, "centre_eV": null, "lower_mark_eV": null, "upper_mark_eV": -1.6}, "Nb 4d": {"electrons_per_atom": 4.2, "centre_eV": -2.62, "lower_mark_eV": null, "upper_mark_eV": -0.3}, "Se 4p": {"electrons_per_atom": 4.3, "centre_eV": -3.31, "lower_mark_eV": -5.4, "upper_mark_eV": -1.5}}, "states_at_the_fermi_level_per_eV_per_atom": 0.48, "mean_states_per_eV_per_atom_in_ranges_from_the_fermi_level": {"−1.5 to 0 eV": 0.44, "−0.3 to 0 eV": 0.65, "0 to 0.3 eV": 0.38, "0 to 1.5 eV": 0.19}, "shares_at_the_fermi_level_percent": {"Nb 4d": 71, "Se 4p": 20, "Sn 5p": 3, "the rest": 4}, "states_at_the_fermi_level_per_eV_per_atom_of_its_element": {"Sn 5s": 0.016, "Sn 5p": 0.21, "Nb 4d": 1.11, "Se 4p": 0.16}}, "ground_state": {"method": "r²SCAN+rVV10", "program": "our DFT code", "energy_above_hull_meV_per_atom": 24, "magnetic_order": "none"}, "notes_on_the_results": {"notes": ["Part of Sn 5p lies far down, among the s bands, which pull its lower mark down to −13.4 eV, and can pull its centre too, which comes out at −5.21 eV, so neither is given as a value.", "Part of Nb 4d lies far down, among the s bands, which pull its lower mark down to −8.0 eV, so that isn't given as a value.", "Within 1.5 eV of the Fermi level the density of states, per eV and atom and averaged over about 0.1 eV, is highest (0.88) at −0.35 eV. It stays above half of that from −0.62 to +0.13 eV. Within 1.5 eV of the Fermi level it is lowest (0.087) at +0.55 eV."]}, "run_times": {"this_property": ["Our DFT code, r²SCAN+rVV10 single point with density of states (13 atoms, 600 k-points, 3,971-point k-mesh for the density of states): 4.1 min on 16 vCPUs (AMD EPYC)."]}}